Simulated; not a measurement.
{"title": "Electromigration barriers: the Cu vacancy on Cu(311)", "crystal": {"formula": "Cu", "structure": "fcc", "space group": "Fm-3m (225)", "r²SCAN conventional cell's edges in Å, and its angles": [3.576, 3.576, 3.576, 90.0, 90.0, 90.0]}, "face": "An ideal cut, bare and relaxed, with no search for a reconstruction.", "method": "Plane-wave PAW DFT, in a periodic slab of 108 atoms, 8.5 Å thick, with its lowest layers held, about 15 Å of vacuum and a dipole correction, at the perfect crystal's lattice at 0 K, with no spin–orbit coupling or zero-point energy. The learned potential PET-MAD proposed the starting structures, and gives none of the values. Structures and vibrations are r²SCAN's, without spin, with 0.25 eV of Gaussian smearing and k-points about 0.21 Å⁻¹ apart. Energies are single points on an interpolated mesh that is twice as fine, extrapolated from 0.15 eV of smearing to none, each with a search for lower electronic and magnetic states at 0.41 Å⁻¹. PBEsol and RPBE take those structures, scaled to their own volumes of the crystal. The smooth cutoff's middle is 450 eV in r²SCAN and 360 eV in the others. The vibrations of the saddle of hop 4 were run separately, in 19 minutes on an H100, and aren't among its listed runs.", "lab_check": "This method missed its lab check. The main method differed from 11 measured barriers of a metal's own adatom, on faces of Al, Cu, Ir, Rh and W, by 22% on average (9 too high), and gave no value for 1 more. Our limit for passing is 20%. Vacancies, formation energies and compounds' faces are unchecked.", "our_tests": "In r²SCAN, on pure metals, larger slabs moved 47 defects' easiest barriers on average by 5% of their mean size (0.29 eV at most, and 8 by over 10%), their formation energies by 10% (0.22 eV, and 22), and 39 activation energies by 4% (0.28 eV, and 7). Denser k-points moved barriers and activation energies by under 1% on average, and δD's prefactor by up to twofold. Compounds' faces weren't tested so. A search can miss a lower form or route. ", "about": "As this defect travels it carries 1 Cu atom the other way. A migration barrier is the highest saddle of the lowest route found on which the defect advances without end, over the lowest form that has the same atoms, which needn't lie on that route. How much it carries depends on its number too, so the activation energy adds its formation energy, with atoms taken from or given to the bulk. δD is its number per area in equilibrium, with its vibrations' entropy, times its diffusion coefficient and an atom's volume, on a terrace with no steps or thermal expansion. Neither δD nor the activation energy is given where it forms for under 0.15 eV in this slab, since a face with so cheap a defect wouldn't stay as it was cut. Rates are from classical harmonic transition-state theory, with the forms in equilibrium with each other, and are poor for barriers under about 0.15 eV. All methods use r²SCAN's vibrations of all the free atoms, in which any mode under 0.6 THz counts as that, but for a saddle's unstable one. Diffusion is that of a walk on the listed hops. A hop with no prefactor of its own takes that of r²SCAN's limiting one, and a form with no vibrations of its own takes the entropy of r²SCAN's lowest. The walk's count of parallel paths can be threefold off. The temperatures stand for a working chip, an accelerated test and the hottest step in making its wiring, at zero pressure. The current's force isn't calculated here. Lengths are in Å, volumes in Å³, charges in e and moments in μB. Bader charges are rough, and are left out where the program found their basins unstable.", "search": {"about": "The potential tried hops of near atoms into an empty site, and of two in a chain where one alone fell back. The defect had to stay within about 5 Å across, with at most three further misplaced atoms or empty sites, and no deeper than 1.6 Å. It sought no saddle over 7 eV. r²SCAN screened the likely hops by single points, and refined the lowest routes by climbing-image elastic bands.", "on the potential": {"forms": 2, "elastic bands": 19}, "in r²SCAN": {"single points": 8, "relaxations": 2, "elastic bands": 4}}, "formation energy of its lowest form, eV": {"r²SCAN": 0.29, "PBEsol": 0.31, "RPBE": 0.23, "spread": "0.08 eV, or 28% of their mean size"}, "supercell": [[7.5851, 8.3857, 0.0], [-7.5851, 8.3857, 0.0], [0.0, 0.0, 24.0]], "top layers of the clean face, in r²SCAN": {"Cu": {"mean Bader charge": -0.01}}, "forms, with energies over each method's lowest": [{"form": 1, "energy, eV": {"r²SCAN": 0.0, "PBEsol": 0.0, "RPBE": 0.0}, "in r²SCAN": {"parts": [{"part": "Cu vacancy", "site's depth under the top": 0.0, "neighbours": {"Cu": "2 at 2.39, 1 at 2.45, 2 at 2.46, 2 at 2.58"}, "neighbours in the perfect cell": {"Cu": "2 at 2.45, 3 at 2.46, 2 at 2.53"}}], "structure": {"elements, in order": "Cu107", "positions": [[-2.5284, 9.9104, 6.5], [-3.7926, 11.8162, 7.5781], [-3.7926, 9.5292, 8.6562], [-2.5284, 11.435, 9.7343], [-1.2642, 5.7175, 6.5], [-2.5284, 7.6233, 7.5781], [-2.5284, 5.3363, 8.6562], [-1.2642, 7.2421, 9.7343], [0.0, 9.9104, 6.5], [-1.2642, 11.8162, 7.5781], [-1.2642, 9.5292, 8.6562], [0.0, 11.435, 9.7343], [1.2642, 14.1032, 6.5], [0.0, 16.009, 7.5781], [0.0, 13.722, 8.6562], [-6.3209, 7.2421, 9.7343], [1.2642, 5.7175, 6.5], [0.0, 7.6233, 7.5781], [0.0, 5.3363, 8.6562], [1.2642, 7.2421, 9.7343], [2.5284, 9.9104, 6.5], [1.2642, 11.8162, 7.5781], [1.2642, 9.5292, 8.6562], [2.5284, 11.435, 9.7343], [-3.7926, 5.7175, 6.5], [-5.0567, 7.6233, 7.5781], [2.5284, 13.722, 8.6562], [-3.7926, 7.2421, 9.7343], [-5.0567, 9.9104, 6.5], [1.2642, 3.4305, 7.5781], [-6.3209, 9.5292, 8.6562], [2.5284, 3.0493, 9.7343], [3.7926, 5.7175, 6.5], [2.5284, 7.6233, 7.5781], [2.5284, 5.3363, 8.6562], [3.7926, 7.2421, 9.7343], [5.0567, 9.9104, 6.5], [3.7926, 11.8162, 7.5781], [3.7926, 9.5292, 8.6562], [-2.5284, 3.0493, 9.7343], [-1.2642, 14.1032, 6.5], [5.0567, 7.6233, 7.5781], [-2.5284, 13.722, 8.6562], [6.3209, 7.2421, 9.7343], [0.0, 1.5247, 6.5], [-1.2642, 3.4305, 7.5781], [6.3209, 9.5292, 8.6562], [0.0, 3.0493, 9.7343], [-2.5325, 9.1559, 10.8099], [-3.7917, 11.0555, 11.9014], [-3.8206, 8.7858, 13.0027], [-2.5311, 10.6768, 14.0726], [-1.2658, 4.9657, 10.8076], [-2.5279, 6.8804, 11.8966], [-2.5252, 4.6046, 12.9568], [-1.2622, 6.4777, 14.0912], [-3.7907, 4.2184, 15.0066], [-0.0009, 9.1576, 10.8095], [-1.2598, 11.0689, 11.8927], [-1.2666, 8.8017, 12.9507], [0.0018, 10.6781, 14.0947], [-2.4711, 8.3975, 14.9897], [1.2652, 13.3511, 10.8081], [0.0007, 15.266, 11.896], [-0.0036, 12.9901, 12.9568], [1.268, 14.895, 14.0564], [-1.2701, 12.5771, 15.0109], [1.2641, 4.96, 10.8083], [0.0017, 6.8749, 11.8969], [-0.0001, 4.6056, 12.9536], [1.267, 6.4753, 14.0886], [-1.2591, 4.1914, 15.0103], [2.5283, 9.1563, 10.806], [1.2667, 11.0707, 11.9007], [1.2664, 8.8013, 12.9534], [2.5275, 10.6851, 14.0971], [0.0205, 8.3841, 15.0073], [-3.7932, 4.9656, 10.8083], [-5.0563, 6.8853, 11.9052], [2.5284, 13.0012, 12.9605], [-3.7934, 6.5109, 14.0563], [1.261, 12.6033, 15.0062], [-5.0566, 9.1531, 10.8142], [1.2634, 2.6701, 11.9016], [-6.2936, 8.7854, 13.001], [-5.0567, 10.6588, 14.0741], [-0.0533, 0.0111, 14.99], [3.7931, 4.9602, 10.8084], [2.5288, 6.8717, 11.8976], [2.5286, 4.5998, 12.9536], [3.7918, 6.4757, 14.0886], [1.2672, 4.1834, 15.0052], [5.0577, 9.1575, 10.8091], [3.7892, 11.0706, 11.9002], [3.7913, 8.8015, 12.9532], [5.0531, 10.6787, 14.0942], [2.5302, 8.3879, 15.0064], [-1.2624, 13.3514, 10.8077], [5.0562, 6.875, 11.897], [-2.5283, 12.9917, 12.9538], [-1.2638, 14.8636, 14.091], [3.7881, 4.1841, 15.0054], [0.0042, 0.7704, 10.8104], [-1.2693, 2.6833, 11.8925], [6.3238, 8.8023, 12.9506], [0.0016, 2.2907, 14.0728], [5.0402, 8.3847, 15.0066]]}}}, {"form": 2, "energy, eV": {"r²SCAN": 0.72, "PBEsol": 0.78, "RPBE": 0.6}, "in r²SCAN": {"parts": [{"part": "Cu vacancy", "site's depth under the top": 0.9}]}}], "hops, with energies likewise": [{"hop": 1, "from form": 1, "to form": 1, "moves": ["Cu goes 2.64 Å, from Cu's site to Cu's site"], "saddle, eV": {"r²SCAN": 0.58, "PBEsol": 0.59, "RPBE": 0.49}, "r²SCAN Vineyard prefactor from form 1, THz": 12.0}, {"hop": 2, "from form": 2, "to form": 1, "moves": ["Cu goes 2.37 Å, from Cu's site to Cu's site"], "saddle, eV": {"r²SCAN": 0.83, "PBEsol": 0.88, "RPBE": 0.71}}, {"hop": 3, "from form": 1, "to form": 1, "moves": ["Cu goes 2.44 Å, from Cu's site to Cu's site", "Cu goes 2.43 Å, from Cu's site to Cu's site"], "saddle, eV": {"r²SCAN": 0.91, "PBEsol": 0.94, "RPBE": 0.79}, "r²SCAN Vineyard prefactor from form 1, THz": 56.0}, {"hop": 4, "from form": 1, "to form": 2, "moves": ["Cu goes 2.39 Å, from Cu's site to Cu's site"], "saddle, eV": {"r²SCAN": 0.94, "PBEsol": 0.99, "RPBE": 0.8}, "r²SCAN Vineyard prefactor from form 1, THz": 17.0}], "directions": {"along [0-11]": {"the hops in one period of r²SCAN's route, each in some orientation and sense": [1], "limiting hop": {"r²SCAN": 1, "PBEsol": 1, "RPBE": 1}, "migration barrier, eV": {"r²SCAN": 0.58, "PBEsol": 0.59, "RPBE": 0.49, "spread": "0.10 eV, or 19% of their mean size"}, "activation energy, with its formation, eV": {"r²SCAN": 0.87, "PBEsol": 0.9, "RPBE": 0.72, "spread": "0.18 eV, or 22% of their mean size"}, "rates": {"r²SCAN unstable mode, i THz": 1.4, "r²SCAN Vineyard prefactor from form 1, in the fixed cell, THz": 12.0, "log10 of the passages over one such saddle each way, per second, over the number of defects in the lowest form": {"100 °C": {"r²SCAN": 5.3, "PBEsol": 5.1, "RPBE": 6.5, "spread": 1.4}, "300 °C": {"r²SCAN": 8.0, "PBEsol": 7.9, "RPBE": 8.8, "spread": 0.9}, "400 °C": {"r²SCAN": 8.7, "PBEsol": 8.6, "RPBE": 9.4, "spread": 0.8}}}, "log10 of the defect's own diffusion coefficient at 300 °C, in cm²/s": {"r²SCAN": -7.2, "PBEsol": -7.3, "RPBE": -6.4}, "log10 of δD, in cm³/s": {"100 °C": {"r²SCAN": -21.8, "PBEsol": -22.2, "RPBE": -19.7, "spread": 2.5}, "300 °C": {"r²SCAN": -17.7, "PBEsol": -17.9, "RPBE": -16.3, "spread": 1.6}, "400 °C": {"r²SCAN": -16.5, "PBEsol": -16.8, "RPBE": -15.4, "spread": 1.4}}, "limiting saddle, in r²SCAN": {"moving atoms": [{"element": "Cu", "off the straight line": 0.39, "neighbours": {"Cu": "1 at 2.29, 1 at 2.47, 2 at 2.49"}, "Bader charge": 0.05}], "structure": {"elements, in order": "Cu107", "positions": [[-2.5284, 9.9104, 6.5], [-3.7926, 11.8162, 7.5781], [-3.7926, 9.5292, 8.6562], [-2.5284, 11.435, 9.7343], [-1.2642, 5.7175, 6.5], [-2.5284, 7.6233, 7.5781], [-2.5284, 5.3363, 8.6562], [-1.2642, 7.2421, 9.7343], [0.0, 9.9104, 6.5], [-1.2642, 11.8162, 7.5781], [-1.2642, 9.5292, 8.6562], [0.0, 11.435, 9.7343], [1.2642, 14.1032, 6.5], [0.0, 16.009, 7.5781], [0.0, 13.722, 8.6562], [-6.3209, 7.2421, 9.7343], [1.2642, 5.7175, 6.5], [0.0, 7.6233, 7.5781], [0.0, 5.3363, 8.6562], [1.2642, 7.2421, 9.7343], [2.5284, 9.9104, 6.5], [1.2642, 11.8162, 7.5781], [1.2642, 9.5292, 8.6562], [2.5284, 11.435, 9.7343], [-3.7926, 5.7175, 6.5], [-5.0567, 7.6233, 7.5781], [2.5284, 13.722, 8.6562], [-3.7926, 7.2421, 9.7343], [-5.0567, 9.9104, 6.5], [1.2642, 3.4305, 7.5781], [-6.3209, 9.5292, 8.6562], [2.5284, 3.0493, 9.7343], [3.7926, 5.7175, 6.5], [2.5284, 7.6233, 7.5781], [2.5284, 5.3363, 8.6562], [3.7926, 7.2421, 9.7343], [5.0567, 9.9104, 6.5], [3.7926, 11.8162, 7.5781], [3.7926, 9.5292, 8.6562], [-2.5284, 3.0493, 9.7343], [-1.2642, 14.1032, 6.5], [5.0567, 7.6233, 7.5781], [-2.5284, 13.722, 8.6562], [6.3209, 7.2421, 9.7343], [0.0, 1.5247, 6.5], [-1.2642, 3.4305, 7.5781], [6.3209, 9.5292, 8.6562], [0.0, 3.0493, 9.7343], [-2.5164, 9.1602, 10.7929], [-3.7926, 11.0714, 11.8923], [-3.7926, 8.7848, 12.8623], [-2.5341, 10.6228, 14.1076], [-1.2612, 4.9621, 10.8057], [-2.5189, 6.8718, 11.8823], [-2.5269, 4.6165, 12.9581], [-1.2866, 6.5136, 14.081], [-3.7926, 4.247, 14.9996], [-0.0025, 9.1566, 10.8161], [-1.2672, 11.0544, 11.9128], [-1.3055, 8.7769, 13.0101], [0.002, 10.6794, 14.0762], [-3.7923, 8.7491, 15.1559], [1.2612, 13.3478, 10.8057], [0.0036, 15.2654, 11.9045], [-0.0003, 12.9944, 12.958], [1.2868, 14.8992, 14.0809], [-1.2735, 12.5584, 15.0052], [1.2639, 4.9618, 10.812], [-0.0035, 6.8798, 11.9045], [0.0003, 4.6087, 12.9581], [1.2532, 6.4734, 14.0994], [-1.2576, 4.2136, 15.0076], [2.5264, 9.1551, 10.813], [1.2692, 11.0721, 11.8959], [1.2543, 8.8031, 12.9574], [2.5317, 10.6884, 14.0985], [0.0362, 8.3998, 14.9998], [-3.7925, 4.9606, 10.8064], [-5.0661, 6.8718, 11.8823], [2.5269, 13.0021, 12.9581], [-3.7925, 6.5476, 14.0352], [1.2575, 12.5994, 15.0076], [-5.0688, 9.1601, 10.7929], [1.2671, 2.6687, 11.9128], [-6.2797, 8.7769, 13.01], [-5.0511, 10.6227, 14.1076], [-0.0361, 0.0141, 14.9998], [3.7926, 4.9658, 10.8109], [2.5268, 6.8725, 11.9056], [2.5279, 4.5965, 12.96], [3.7926, 6.4594, 14.1001], [1.2734, 4.1726, 15.0053], [5.0587, 9.1552, 10.813], [3.7925, 11.0706, 11.9026], [3.7926, 8.8005, 12.956], [5.0532, 10.6883, 14.0985], [2.5382, 8.3809, 15.003], [-1.2639, 13.3475, 10.812], [5.0583, 6.8725, 11.9056], [-2.528, 12.9821, 12.96], [-1.253, 14.8591, 14.0993], [3.7925, 4.1509, 15.0113], [0.0024, 0.771, 10.8161], [-1.2692, 2.6865, 11.8959], [6.3308, 8.8031, 12.9574], [-0.0021, 2.2937, 14.0763], [5.047, 8.3809, 15.003]]}}}, "across [0-11]": {"the hops in one period of r²SCAN's route, each in some orientation and sense": [3], "limiting hop": {"r²SCAN": 3, "PBEsol": 3, "RPBE": 3}, "migration barrier, eV": {"r²SCAN": 0.91, "PBEsol": 0.94, "RPBE": 0.79, "spread": "0.15 eV, or 17% of their mean size"}, "activation energy, with its formation, eV": {"r²SCAN": 1.2, "PBEsol": 1.25, "RPBE": 1.02, "spread": "0.23 eV, or 20% of their mean size"}, "rates": {"r²SCAN unstable mode, i THz": 2.1, "r²SCAN Vineyard prefactor from form 1, in the fixed cell, THz": 56.0, "log10 of the passages over one such saddle each way, per second, over the number of defects in the lowest form": {"100 °C": {"r²SCAN": 1.5, "PBEsol": 1.1, "RPBE": 3.1, "spread": 2.0}, "300 °C": {"r²SCAN": 5.8, "PBEsol": 5.5, "RPBE": 6.8, "spread": 1.3}, "400 °C": {"r²SCAN": 7.0, "PBEsol": 6.7, "RPBE": 7.9, "spread": 1.2}}}, "log10 of the defect's own diffusion coefficient at 300 °C, in cm²/s": {"r²SCAN": -8.6, "PBEsol": -8.9, "RPBE": -7.5}, "log10 of δD, in cm³/s": {"100 °C": {"r²SCAN": -24.7, "PBEsol": -25.5, "RPBE": -22.3, "spread": 3.2}, "300 °C": {"r²SCAN": -19.1, "PBEsol": -19.5, "RPBE": -17.5, "spread": 2.0}, "400 °C": {"r²SCAN": -17.5, "PBEsol": -17.9, "RPBE": -16.1, "spread": 1.8}}, "limiting saddle, in r²SCAN": {"moving atoms": [{"element": "Cu", "off the straight line": 0.09, "neighbours": {"Cu": "1 at 2.30, 1 at 2.33, 1 at 2.38, 1 at 2.45, 1 at 2.63, 1 at 2.75"}, "Bader charge": -0.0}, {"element": "Cu", "off the straight line": 0.27, "neighbours": {"Cu": "1 at 2.38, 1 at 2.41, 1 at 2.45, 1 at 2.63, 1 at 2.73, 1 at 2.77"}, "Bader charge": 0.01}], "structure": {"elements, in order": "Cu107", "positions": [[-2.5284, 9.9104, 6.5], [-3.7926, 11.8162, 7.5781], [-3.7926, 9.5292, 8.6562], [-2.5284, 11.435, 9.7343], [-1.2642, 5.7175, 6.5], [-2.5284, 7.6233, 7.5781], [-2.5284, 5.3363, 8.6562], [-1.2642, 7.2421, 9.7343], [0.0, 9.9104, 6.5], [-1.2642, 11.8162, 7.5781], [-1.2642, 9.5292, 8.6562], [0.0, 11.435, 9.7343], [1.2642, 14.1032, 6.5], [0.0, 16.009, 7.5781], [0.0, 13.722, 8.6562], [-6.3209, 7.2421, 9.7343], [1.2642, 5.7175, 6.5], [0.0, 7.6233, 7.5781], [0.0, 5.3363, 8.6562], [1.2642, 7.2421, 9.7343], [2.5284, 9.9104, 6.5], [1.2642, 11.8162, 7.5781], [1.2642, 9.5292, 8.6562], [2.5284, 11.435, 9.7343], [-3.7926, 5.7175, 6.5], [-5.0567, 7.6233, 7.5781], [2.5284, 13.722, 8.6562], [-3.7926, 7.2421, 9.7343], [-5.0567, 9.9104, 6.5], [1.2642, 3.4305, 7.5781], [-6.3209, 9.5292, 8.6562], [2.5284, 3.0493, 9.7343], [3.7926, 5.7175, 6.5], [2.5284, 7.6233, 7.5781], [2.5284, 5.3363, 8.6562], [3.7926, 7.2421, 9.7343], [5.0567, 9.9104, 6.5], [3.7926, 11.8162, 7.5781], [3.7926, 9.5292, 8.6562], [-2.5284, 3.0493, 9.7343], [-1.2642, 14.1032, 6.5], [5.0567, 7.6233, 7.5781], [-2.5284, 13.722, 8.6562], [6.3209, 7.2421, 9.7343], [0.0, 1.5247, 6.5], [-1.2642, 3.4305, 7.5781], [6.3209, 9.5292, 8.6562], [0.0, 3.0493, 9.7343], [-2.545, 9.1503, 10.8247], [-3.7966, 11.0428, 11.9253], [-3.8601, 8.7476, 13.0378], [-2.5209, 10.6619, 14.0917], [-1.2566, 4.9638, 10.8029], [-2.5147, 6.871, 11.8932], [-2.5033, 4.5484, 12.9336], [-1.1803, 6.4916, 14.0811], [-3.8488, 4.1902, 15.0142], [-0.01, 9.1572, 10.8085], [-1.2738, 11.0624, 11.8844], [-1.2819, 8.8083, 12.9628], [0.0149, 10.739, 14.0638], [-2.5171, 8.348, 15.002], [1.2733, 13.3636, 10.8047], [0.0136, 15.2661, 11.8968], [0.0026, 12.9757, 12.9135], [2.0304, 15.8741, 14.6019], [-1.2453, 12.6153, 14.999], [1.2735, 4.9709, 10.8052], [0.0157, 6.8842, 11.8914], [0.0121, 4.6177, 12.951], [1.3058, 6.4981, 14.0933], [-1.298, 4.2174, 15.0093], [2.5208, 9.1512, 10.8053], [1.2625, 11.0727, 11.8831], [1.2574, 8.8143, 12.9537], [2.4938, 10.7113, 14.064], [0.012, 8.4357, 15.0018], [-3.7938, 4.9726, 10.8157], [-5.0726, 6.8794, 11.9637], [2.5208, 12.9797, 12.9523], [-3.6207, 6.3706, 14.0572], [1.2012, 13.5851, 14.8792], [-5.0594, 9.1506, 10.8144], [1.2654, 2.7072, 11.8847], [-6.3843, 8.8684, 12.9111], [-5.0858, 10.6124, 14.1147], [-0.0872, 0.1094, 15.0231], [3.7999, 4.956, 10.8174], [2.5416, 6.8703, 11.9026], [2.541, 4.596, 12.9645], [3.8282, 6.465, 14.0977], [1.2596, 4.1956, 15.0044], [5.046, 9.1498, 10.8051], [3.7895, 11.0574, 11.8907], [3.7838, 8.7973, 12.9552], [5.0274, 10.6654, 14.1124], [2.5379, 8.4142, 15.003], [-1.2615, 13.353, 10.8011], [5.075, 6.8678, 11.9168], [-2.5093, 12.9908, 12.9639], [-1.1276, 14.8747, 14.1121], [3.7884, 4.1543, 15.0019], [-0.0119, 0.7723, 10.787], [-1.2639, 2.6681, 11.8817], [6.2995, 8.7977, 12.948], [-0.0312, 2.335, 14.0639], [5.0408, 8.3595, 15.0059]]}}}}, "repeated in a wider and thicker slab of 165 sites, with no vibrations": {"formation energy, eV": {"r²SCAN": 0.3, "PBEsol": 0.32, "RPBE": 0.24}, "migration barrier, eV": {"along [0-11]": {"r²SCAN": 0.57, "PBEsol": 0.59, "RPBE": 0.48}, "across [0-11]": {"r²SCAN": 0.9, "PBEsol": 0.94, "RPBE": 0.79}}}, "for reference, copper's vacancy on (111), calculated alike": {"migration barrier, eV": {"r²SCAN": 0.74, "PBEsol": 0.75, "RPBE": 0.63}, "activation energy, with its formation, eV": {"r²SCAN": 1.61, "PBEsol": 1.68, "RPBE": 1.35}}, "run_times": ["r²SCAN relaxation of the crystal, and its stresses in each functional, in the DFT code (1 atoms): 13 s on 16 vCPUs (AMD EPYC).", "r²SCAN relaxation of the clean face in the DFT code, 2 runs (9 to 11 atoms): 24 to 25 s each on 16 vCPUs (AMD EPYC, Intel Xeon).", "r²SCAN relaxation, 3 runs (108 to 165 atoms): 40 to 111 s each on 16 vCPUs (AMD EPYC).", "r²SCAN single point, with a search for lower electronic states, in the DFT code (108 atoms): 267 s on 16 vCPUs (AMD EPYC).", "PBEsol single point, with a search for lower electronic states, in the DFT code, 10 runs (107 to 165 atoms): 12 to 26 s each on one H100.", "RPBE single point, with a search for lower electronic states, in the DFT code, 12 runs (107 to 165 atoms): 13 to 33 s each on one H100.", "r²SCAN vibrations in the DFT code (108 atoms): 65 s on one H100.", "search for forms and paths on a learned potential, 3 runs (107 to 164 atoms): 363 to 442 s each on 16 vCPUs (AMD EPYC).", "r²SCAN single points on proposed structures in the DFT code, 5 runs (107 to 164 atoms): 10 to 24 s each on one H100.", "r²SCAN relaxation, 3 runs (107 to 164 atoms): 11 to 12 s each on one H100.", "r²SCAN climbing-image elastic band in the DFT code, 8 runs (107 to 164 atoms): 37 to 49 s each on one H100.", "r²SCAN single point, with a search for lower electronic states, in the DFT code, 13 runs (107 to 165 atoms): 17 to 62 s each on one H100.", "r²SCAN vibrations, for some of the atoms, in the DFT code, 5 runs (107 atoms): 6,603 to 19,560 s each on 16 vCPUs (AMD EPYC, AMD EPYC 9755, Intel Xeon, Intel Xeon 6975P-C).", "r²SCAN vibrations, for some of the atoms, in the DFT code, 5 runs (107 atoms): 149 to 303 s each on one H100.", "r²SCAN single point, with a search for lower electronic states, in the DFT code, in which at least one calculation stopped for want of memory, 5 runs (164 atoms): 1,088 to 3,086 s each on 16 vCPUs (AMD EPYC, Intel Xeon).", "PBEsol single point, with a search for lower electronic states, in the DFT code, 4 runs (164 atoms): 543 to 2,193 s each on 16 vCPUs (AMD EPYC, AMD EPYC 9R45, Intel Xeon).", "RPBE single point, with a search for lower electronic states, in the DFT code, in which at least one calculation stopped for want of memory (164 atoms): 717 s on 16 vCPUs (AMD EPYC).", "RPBE single point, with a search for lower electronic states, in the DFT code, 2 runs (164 atoms): 643 to 1,605 s each on 16 vCPUs (AMD EPYC, AMD EPYC 9755)."]}